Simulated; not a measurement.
{"formula": "BaMgGa4", "space_group": "P6/mmm", "property": "relaxed structure and formation energy", "method": {"name": "r²SCAN", "program": "dft", "known_error": "On alloys and other crystals with few anions or none in our tests, it missed measured formation enthalpies by 0.05 eV per atom and volumes by 1.5% on average. Its competing phases and elements may have used any of our builds. Put on one zero, their energies agreed within 0.13 meV per atom in nine of ten, but about one magnetic run in fifty ended in another state."}, "notes": ["A learned potential took the relaxation's first steps, and DFT finished it. No distortion of lower symmetry was looked for, except any that an order of spins or orbitals brings, so the crystal may be unstable against one.", "The hull is built from a list of measured and predicted phases of these elements, in the same method. Most of those were relaxed by a learned potential and then loosely by DFT, which in a few left the potential's cell as it was.", "The states at the Fermi level are averaged over about 0.1 eV.", "The formation energy is relative to bcc Ba, hcp Mg and α-Ga."], "values": {"formation_energy_eV_per_atom": -0.383, "energy_above_hull_meV_per_atom": 56, "cohesive_energy_eV_per_atom": 2.9, "band_gap_eV": 0.0, "states_at_fermi_level_per_eV_per_atom": 0.52, "unenhanced_sommerfeld_coefficient_mJ_per_K2_per_mol_of_atoms": 1.23, "density_g_per_cm3": 5.33, "volume_Å3_per_atom": 22.88, "magnetic_order": "none", "dimensions_of_bonding": 3, "is_polar": false, "nearest_neighbours_Å": {"Ga–Ga": 2.63, "Mg–Ga": 2.99, "Ba–Ga": 3.56}, "neighbours": {"Ba": "12 Ga at 3.56 Å and 2 Mg at 3.82 Å", "Mg": "12 Ga at 2.99 Å and 2 Ba at 3.82 Å", "Ga": "4 Ga (3 at 2.63 and 1 at 2.84 Å), 3 Mg at 2.99 Å and 3 Ba at 3.56 Å"}, "lowest_mixture_of_other_formulas": [{"formula": "BaGa4", "space_group": "I4/mmm", "share_of_atoms": 0.694, "formation_energy_eV_per_atom": -0.509, "structure_is_from": "the Materials Project"}, {"formula": "BaMg6Ga4", "space_group": "P-6m2", "share_of_atoms": 0.306, "formation_energy_eV_per_atom": -0.27, "structure_is_from": "OQMD"}], "energy_above_that_mixture_meV_per_atom": 53}, "structure": {"cell": {"a": 4.554, "c": 7.644}, "sites": [["Ba", "1a", 0, 0, 0], ["Mg", "1b", 0, 0, 0.5], ["Ga", "4h", "1/3", "2/3", 0.3144]], "relaxed_in": "r²SCAN", "before_relaxation": {"source": "a calculated one from the Alexandria database", "space_group": "P6/mmm", "cell": {"a": 4.58, "c": 7.693}, "sites": [["Ba", "1a", 0, 0, 0], ["Mg", "1b", 0, 0, 0.5], ["Ga", "4h", "1/3", "2/3", 0.3074]]}}, "notes_on_the_results": {"notes": ["The crystal lies 56 meV per atom above another structure of this formula, one from Alexandria in space group Pbam. That structure has a formation energy of −0.439 eV per atom and 23.6 Å³ per atom, and is listed with 24 atoms in its primitive cell. On its own mesh of k-points, that structure's gap is zero in r²SCAN.", "No moments survive from a start with parallel spins."]}, "run_times": {"relaxation_and_ground_state": ["The learned potential PET-MAD, first guess at the structure, which DFT may not use (6 atoms): 10 s on 4 vCPUs (Intel Xeon).", "r²SCAN single point, 4 runs (6 atoms): from 7 s (320 k-points, light settings) to 19 s (75 k-points, spin-polarised) on 4 vCPUs (Intel Xeon), summing to 47 s.", "r²SCAN relaxation (6 atoms, 320 k-points, 10 steps): 32 s on 4 vCPUs (Intel Xeon).", "r²SCAN relaxation (6 atoms, 847 k-points, 6 steps): 12 s on 16 vCPUs (Intel Xeon).", "r²SCAN single point with band energies (6 atoms, 405 k-points, bands at 155 k-points): 18 s on 4 vCPUs (Intel Xeon).", "Together these used 10 vCPU-minutes."]}}